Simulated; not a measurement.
{"formula": "Hf3O3N2", "space_group": "Cm", "property": "point defect", "of": {"defect": "Al on Hf's site", "site": ["Hf", "2a", 0.7263, 0, 0.8844]}, "method": {"name": "HSE06 supercell at one k-point, with the atoms held where r²SCAN left them after a search in PBEsol, and corrected for its size", "program": "VASP 6.6.1, with our DFT code for the band gap and the permittivities, and pydefect 0.10.1 for the correction"}, "notes": ["Charges from +1 to −1 were calculated, in a supercell of 80 atoms whose images lie 10.6 Å apart. There, at one mean-value k-point, away from Γ, VASP relaxed ten defect structures with PBEsol, and then, with r²SCAN, the best at each charge that the defect held. A relaxation stops, often at its first step in the second functional, once it is predicted to gain under 4 meV more in the first or 8 meV in the second, and that gain is counted. One that runs out of steps may have up to 50 meV left. The size correction (after Kumagai and Oba) uses a static permittivity of 13 to 22 by axis. Of three sites it is on the one that is lowest at a charge of −1, by 0.07 and 0.11 eV in PBEsol. Its other charges were started only there, and on another site its levels may differ. Of the six sites that Hf has, only three were calculated.", "Only the nearest neighbours are listed, so longer bonds may be left out.", "The remaining notes are on the crystal's structure and ground state.", "The gap in r²SCAN is typically 20 to 30% too narrow, by our tests."], "caution": "Some of these results are doubtful; see the notes after them.", "values": {"host_band_gap_eV": 4.55, "stable_charges": [0, -1], "transition_levels": [{"charges": "0/-1", "above_valence_band_eV": 0.99, "below_conduction_band_eV": 3.55}]}, "structure": {"cell": {"a": 10.568, "b": 3.988, "c": 10.609, "beta": 90.64}, "sites": [["Hf", "2a", 0, 0, 0], ["Hf", "2a", 0.0063, 0, 0.3844], ["Hf", "2a", 0.055, 0, 0.6908], ["Hf", "2a", 0.6798, 0, 0.1912], ["Hf", "2a", 0.7188, 0, 0.4992], ["Hf", "2a", 0.7263, 0, 0.8844], ["O", "2a", 0.1095, 0, 0.1823], ["O", "2a", 0.5532, 0, 0.0202], ["O", "2a", 0.6149, 0, 0.6883], ["O", "2a", 0.8179, 0, 0.3276], ["O", "2a", 0.9054, 0, 0.8198], ["O", "2a", 0.9073, 0, 0.5551], ["N", "2a", 0.1588, 0, 0.8652], ["N", "2a", 0.1623, 0, 0.5205], ["N", "2a", 0.5637, 0, 0.3606], ["N", "2a", 0.8168, 0, 0.0552]], "relaxed_in": "r²SCAN", "starting_structure": "a calculated one from the Alexandria database"}, "ground_state": {"method": "r²SCAN", "program": "our DFT code", "energy_above_hull_meV_per_atom": 58, "magnetic_order": "none"}, "notes_on_the_results": {"notes": ["VASP then ran HSE06 on two of the defect's structures and on the perfect cell, with the atoms held. Those are the states that were stable in r²SCAN or might become so, and the hybrid hasn't tested any other charge. The valence-band top is the perfect cell's highest level, moved by r²SCAN's step from its k-point to the true top, and the gap of 4.5 eV is HSE06's by our DFT code. These values leave out spin–orbit coupling, which narrows the ground state's gap by 0.02 eV.", "As the Fermi level rises through the gap, the defect's charge goes from 0 to −1. (0/−1) lies 0.99 eV above the valence-band top and 3.55 eV below the conduction-band bottom. No positive state was found to be stable in the gap.", "Counting from the valence-band top, the study from r²SCAN's energies, in the same gap, has (0/−1) at 0.95 eV.", "At a charge of −1, it has 1 O at 1.86 Å and 3 N at 1.89 to 2.02 Å, where Hf had 3 O at 2.02 to 2.38 Å and 3 N at 2.04 to 2.13 Å (of which 2 O are now 2.68 to 2.70 Å away). At a charge of 0, with one unpaired electron and 81% of the atoms' spin on one N, it has 2 O at 1.85 to 2.53 Å and 3 N at 1.93 to 1.98 Å, where Hf had 3 O at 2.02 to 2.38 Å and 3 N at 2.04 to 2.13 Å (of which 1 O is now 2.78 Å away).", "HSE06 often makes so wide a gap too narrow, by a few tenths of an eV or, in the widest, by over 2 eV, so levels may lie further from one edge or both than is given, and one just inside the true gap may be missed.", "The remaining notes are on the crystal's structure and ground state.", "The crystal lies 58 meV per atom above another structure of this formula, one from our own calculations in space group Cmc2_1."], "on_the_method": {"known_error": "Only two deep acceptors' levels were checked, which were 0.06 and 0.13 eV deeper than measured."}}, "run_times": {"this_property": ["Our DFT code, r²SCAN single point (16 atoms, 48 k-points): 26 s on 4 vCPUs (Intel Xeon).", "Our DFT code, HSE06 single point with band energies (16 atoms, 24 k-points, bands at 5 k-points): 3.0 min on 16 vCPUs (Intel Xeon).", "Our DFT code, r²SCAN single point with band energies (16 atoms, 96 k-points, bands at 4 k-points): 47 s on 4 vCPUs (Intel Xeon).", "Our DFT code, r²SCAN DFPT Γ-point phonons, permittivity and Born charges with their ground state (16 atoms, 48 k-points, further k-points of its own for the field's response): 94 s on 16 vCPUs (Intel Xeon).", "pydefect, finite-size charge corrections, 11 runs: 1 to 4 s each on 4 vCPUs, summing to 28 s.", "Its runs, timed or not, include those on the perfect crystal, and the semilocal search for the defect's structures."]}}